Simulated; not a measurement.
{"guest": "N", "face": "θ-CuAl₂(001)", "about": "N in place of Cu, from the face inwards. That bears on whether it gathers at the face of a growing film of CuAl2, or is buried in it. The face was cut from the crystal with a = 6.04, c = 4.87 Å, with Al outermost.", "method": "Plane-wave PAW DFT in VASP 6.6.1, with its usual datasets at 450 eV. rev-vdW-DF2 made the structures, from the proposals of the learned potential PET-MAD. RPBE, BEEF-vdW and r²SCAN+rVV10 are single points on those, with all lengths scaled to each one's own lattice. The face is an ideal one, in a small cell with no other defect, and energies are electronic unless they say otherwise. The slab is Al48Cu20, 11.9 Å thick with its lowest 24 atoms held, in a cell of 0.73 nm² by 25.7 Å. Its k-mesh is 3×3 for structures and 4×4 shifted for energies, which are extrapolated from a Gaussian smearing of 0.2 eV, and have a dipole correction. The slab's runs have no spin, and each state was tested for a magnet from one start in rev-vdW-DF2. Against rev-vdW-DF2's, lengths are +1.1% in RPBE, +0.4% in BEEF-vdW, -1.1% in r²SCAN+rVV10. The guest is counted from NH3 less 3/2 H2, in the gas, and the atom that it replaces from solid Cu, which needn't be in equilibrium with this compound.", "search": "One Cu atom was replaced in each of 2 of its planes. At each site, PET-MAD relaxed 32 starts up to 1.5 Å off the site, and DFT the lowest one or two that stayed within 2.4 Å of it and left the other atoms on theirs. Any structure in which whole planes of the film had slid was set aside, even if lower, since these values are for the unfaulted film. The guest may be lower between the atoms, on top of the face, or where a neighbour has filled the site, none of which is sought here, and nor is any barrier.", "known_errors": ["Our check against measurements, mostly quoted ones, had only lone atoms in pure metals, with no halogen and only two on a lattice site. It added the interstitials' zero-point energies. For the deepest H's energy against the enthalpy of solution in the bulk, in 14 cases (H), rev-vdW-DF2 was off by a mean 0.11 eV (24% of their mean size), and by 21% in the changes between them, which met our mark. The first figure is 42% in RPBE, 52% in BEEF-vdW and 23% in r²SCAN+rVV10. For the face's state against the deepest, beside the enthalpy of segregation, in 15 cases (C, S, Si and H), rev-vdW-DF2 was off by a mean 0.29 eV (23% of their mean size), and by 56% in the changes between them, which missed our mark. The first figure is 25% in RPBE, 25% in BEEF-vdW and 30% in r²SCAN+rVV10. Those on a lattice site were off by 0.70 eV (50%) and 0.75 eV (79%), against measurements that we had marked beforehand as weak.", "In random samples, the differences between a case's states and tops moved by a mean 0.01 eV (1% of their mean size) and at most 0.10 eV, in 174 cases, with two more k-points each way in rev-vdW-DF2. Lone atoms' formation energies then moved by a mean 0.01 eV (1% of their mean size) and at most 0.14 eV, in 171 cases. The Bader charges' grid wasn't tested.", "Our DFT code, a second code with its own datasets, differed on the energies between states and tops by a mean 0.02 eV (1% of their mean size) and at most 0.14 eV, in 122 cases, and in r²SCAN+rVV10 by a mean 0.02 eV (1% of their mean size) and at most 0.15 eV, in 122 cases. It didn't repeat the formation energies.", "On lattice sites, a larger slab moved those differences in rev-vdW-DF2 by a mean 0.11 eV (13% of their mean size) and at most 0.53 eV, in 18 cases, and the formation energies by a mean 0.09 eV (5% of their mean size) and at most 0.59 eV, in 20 cases.", "Between the atoms, a larger slab moved those differences in rev-vdW-DF2 by a mean 0.08 eV (4% of their mean size) and at most 0.37 eV, in 9 cases, and the formation energies by a mean 0.05 eV (4% of their mean size) and at most 0.20 eV, in 9 cases.", "With three times the starts, on the same potential, 1 of 119 states and 1 of 15 tops were new or over 0.05 eV lower."], "sites": [{"site_under_the_outermost_atoms_Å": 1.0, "the_guest_lies": "beside or over the vacancy, rather than in it", "formation_energy_eV": {"rev-vdW-DF2": 0.23, "RPBE": 0.64, "BEEF-vdW": 0.2, "r²SCAN+rVV10": 0.22, "range": "0.44 eV, 136% of their mean size", "signs": "agree"}, "energy_over_that_at_3.5_Å_eV": {"rev-vdW-DF2": -0.78, "RPBE": -0.97, "BEEF-vdW": -1.05, "r²SCAN+rVV10": -1.03, "range": "0.27 eV, 28% of their mean size", "signs": "agree"}, "in_rev-vdW-DF2": {"move_off_the_site_Å": 1.31, "height_over_the_clean_face's_outermost_atoms_Å": 0.33, "nearest_neighbours_Å": {"Al": [1.97, 1.97, 1.97, 1.97]}, "bader_charge_e": -2.4, "largest_move_of_a_film_atom_Å": 0.4, "it_and_its_neighbours_Å": "N 0.00 0.00 0.33; Al -0.52 1.87 0.01; Al 0.52 -1.87 0.00; Al 1.87 0.52 0.00; Al -1.87 -0.52 0.01"}}, {"site_under_the_outermost_atoms_Å": 3.5, "the_guest_lies": "beside or over the vacancy, rather than in it", "formation_energy_eV": {"rev-vdW-DF2": 1.01, "RPBE": 1.6, "BEEF-vdW": 1.25, "r²SCAN+rVV10": 1.25, "range": "0.59 eV, 46% of their mean size", "signs": "agree"}, "in_rev-vdW-DF2": {"move_off_the_site_Å": 2.29, "height_over_the_clean_face's_outermost_atoms_Å": -3.02, "nearest_neighbours_Å": {"Al": [1.87, 1.88, 1.93, 1.96]}, "bader_charge_e": -2.35, "largest_move_of_a_film_atom_Å": 0.51, "it_and_its_neighbours_Å": "N 0.00 0.00 -3.02; Al 0.13 0.23 -4.88; Al -1.53 -0.82 -2.30; Al 1.57 -0.85 -2.27; Al 0.12 1.80 -2.25"}}], "doubts": ["Some of these results are doubtful; see the notes after them."], "notes_on_the_results": {"doubts": ["The state at 1.0 Å isn't the lowest that was found. A structure with one of the film's atoms moved by over 1.5 Å lies 0.06 eV lower, in rev-vdW-DF2 on the structures' mesh, and such structures weren't sought for themselves.", "The state at 3.5 Å isn't the lowest that was found. A structure with the guest over 2.4 Å from the site lies 0.45 eV lower, in rev-vdW-DF2 on the structures' mesh, and such structures weren't sought for themselves."]}, "run_times": ["rev-vdW-DF2 single points on a crystal at several volumes in VASP, 2 runs (1 to 6 atoms): 406 to 532 s each on 16 vCPUs (AMD EPYC).", "RPBE single points on a crystal at several volumes in VASP, 2 runs (1 to 6 atoms): 24 to 125 s each on 16 vCPUs (AMD EPYC).", "BEEF-vdW single points on a crystal at several volumes in VASP, 2 runs (1 to 6 atoms): 333 to 625 s each on 16 vCPUs (AMD EPYC).", "r²SCAN+rVV10 single points on a crystal at several volumes in VASP, 2 runs (1 to 6 atoms): 81 to 693 s each on 16 vCPUs (AMD EPYC).", "a search with the learned potential PET-MAD, 3 runs (68 atoms): 65 to 154 s each on 16 vCPUs (AMD EPYC, Intel Xeon).", "rev-vdW-DF2 relaxation of a slab in VASP, with the learned potential PET-MAD choosing the steps, 8 runs (68 atoms): 498 to 1,877 s each on 16 vCPUs (AMD EPYC, Intel Xeon).", "rev-vdW-DF2 single point on a slab in VASP, with Bader's charges by critic2, 5 runs (68 atoms): 328 to 716 s each on 16 vCPUs (AMD EPYC, Intel Xeon).", "RPBE, BEEF-vdW and r²SCAN+rVV10 single points on a slab in VASP, 3 runs (68 atoms): 1,662 to 3,276 s each on 16 vCPUs (AMD EPYC, Intel Xeon).", "rev-vdW-DF2 test for spin in VASP, 3 runs (68 atoms): 2,000 to 2,870 s each on 16 vCPUs (AMD EPYC, Intel Xeon).", "rev-vdW-DF2 relaxation of a molecule, and its single points in four functionals, in VASP, 2 runs (2 to 4 atoms): 132 to 197 s each on 16 vCPUs (AMD EPYC, Intel Xeon)."]}